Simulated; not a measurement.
{"formula": "Sr3Pd2Cu3", "space_group": "Cmcm", "property": "orbital make-up of the electronic states", "method": {"name": "r²SCAN, with Löwdin's projections of the states", "program": "our DFT code", "known_error": "In our tests on 61 crystals, our DFT code and VASP agreed within 0.05 eV on a centre and 1 point on a share nine times in ten, but another choice of orbitals often changes a share by 10 to 60% of itself, and typically moves a centre by 0.1 eV, or by 0.3 for an early metal's d and 0.7 for a metal's p."}, "notes": ["Our DFT code projects the states on free atoms' orbitals, made orthogonal by Löwdin's method, and our own script averages over energy, so counts and shares are approximate.", "A shell's centre is the mean energy of the middle 80% of its filled states, over all its element's atoms, and its marks are the means around their 10% and 90% points. Its count includes its share of the bonds, so a formally empty shell has one too.", "Energies are from the Fermi level, and states are counted down to −12 eV. A shell may have gaps between its marks, so its centre is a mean and needn't be a level. Weight in a distant band can pull a mark far out, and the centre too.", "Densities of states are of both spins, and are converged to about 5%, except beside narrow peaks and in dips. Those at the Fermi level are averaged over about 0.1 eV, so beside a steep edge they take in its tail.", "The empty d shell of Sr is projected on for the shares, and not for the counts.", "The d shell of Sr is wide enough to take in part of the neighbours' states, so its weight at the Fermi level can be too high."], "caution": "Some of these results are doubtful; see the notes after them.", "structure": {"cell": {"a": 4.321, "b": 11.142, "c": 15.971}, "sites": [["Sr", "4c", 0, 0.0735, 0.25], ["Sr", "8f", 0, 0.3603, 0.0877], ["Pd", "8f", 0, 0.3473, 0.6165], ["Cu", "4c", 0, 0.7784, 0.25], ["Cu", "8f", 0, 0.0742, 0.0541]], "relaxed_in": "r²SCAN", "starting_structure": "a calculated one from the Alexandria database"}, "values": {"filled_shells": {"Pd 4d": {"electrons_per_atom": 9.7, "centre_eV": -2.82, "lower_mark_eV": -3.8, "upper_mark_eV": -1.7}, "Cu 3d": {"electrons_per_atom": 9.9, "centre_eV": -2.63, "lower_mark_eV": -3.5, "upper_mark_eV": -1.8}}, "states_at_the_fermi_level_per_eV_per_atom": 0.35, "mean_states_per_eV_per_atom_in_ranges_from_the_fermi_level": {"−1.5 to 0 eV": 0.44, "−0.3 to 0 eV": 0.38, "0 to 0.3 eV": 0.34, "0 to 1.5 eV": 0.49}, "shares_at_the_fermi_level_percent": {"Sr 4d": 40, "Pd 4d": 9, "Cu 3d": 9, "the rest": 42}, "states_at_the_fermi_level_per_eV_per_atom_of_its_element": {"Sr 4d": 0.37, "Pd 4d": 0.13, "Cu 3d": 0.078}}, "ground_state": {"method": "r²SCAN", "program": "our DFT code", "energy_above_hull_meV_per_atom": 44, "magnetic_order": "none"}, "notes_on_the_results": {"notes": ["Within 1.5 eV of the Fermi level the density of states, per eV and atom and averaged over about 0.1 eV, is highest (0.82) at the lower end of that range. Within 1.5 eV of the Fermi level it is lowest (0.32) at +0.10 eV.", "The rest of the states lies in shells that aren't named, such as most elements' outer s, or in no orbital, as between the atoms. At the Fermi level it is so large that the named shells are a poor description. Most metals' empty p shells aren't projected on, so their neighbours' counts and shares take in part of that weight."]}, "run_times": {"this_property": ["Our DFT code, r²SCAN single point with density of states, 2 runs (16 atoms, 243 k-points, 1,280-point k-mesh for the density of states): 78 to 85 s each on 16 vCPUs (AMD EPYC).", "Of these, the runs added for the analysis of the shells (methods run: r²SCAN) used 21 vCPU-minutes.", "Of these, the runs added for the analysis of the Fermi level (methods run: r²SCAN) used 23 vCPU-minutes.", "A calculation may also rest on runs that weren't added for it."]}}